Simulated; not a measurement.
{"formula": "ScNiBi", "space_group": "F-43m", "property": "Seebeck coefficient against doping and temperature", "of": {"carriers": "holes"}, "method": {"name": "Boltzmann equation at a constant relaxation time, on r²SCAN's bands with spin–orbit coupling", "program": "The DFT code and BoltzTraP2 26.3.1", "known_error": "In our tests on 18 doped crystals with gaps under 1 eV in r²SCAN, it missed 76 measured coefficients by 24 μV/K in the median, and nine in ten by under 100."}, "notes": ["BoltzTraP2 interpolated the bands from 176 k-points that symmetry leaves distinct, and misses further points near the edges by about 1 meV.", "Each mass is that of one parabolic band with as many holes and the same conductivity or Seebeck coefficient. Those are of the holes alone, and count the undoped crystal's own among them.", "While one sign of carrier conducts, the coefficient depends on how the relaxation time changes with energy, and not on its length. The second set of values has scattering in proportion to the density of states, which in doped crystals missed measurements by more, nearly always falling short, and sometimes had the wrong sign.", "The highest power factor is sought among the dopings of 10¹⁷ to 10²¹ per cm³ that give the coefficient the carriers' own sign, and leave the Fermi level within 0.5 eV of the gap.", "Doping only moves the Fermi level in the static crystal's bands, which is crude at 10²¹ per cm³. Phonon drag and polarons are left out, and whether the crystal can be so doped or so heated isn't calculated.", "The remaining notes are on the crystal's structure and ground state.", "Without spin–orbit coupling, the gap in r²SCAN of a compound of Pb, Bi or Po can be far wider than the real one, as it is in PbTe and Bi₂Te₃."], "caution": "Some of these results are doubtful; see the notes after them.", "structure": {"cell": {"a": 6.21}, "sites": [["Sc", "4a", 0, 0, 0], ["Ni", "4c", 0.25, 0.25, 0.25], ["Bi", "4b", 0.5, 0.5, 0.5]], "relaxed_in": "r²SCAN", "starting_structure": "a calculated one from the Materials Project"}, "values": {"net_doping_per_cm3": [1e+18, 1e+19, 1e+20, 1e+21], "seebeck_coefficient_microvolt_per_K": {"300 K": [240, 288, 121, 31], "600 K": [17, 83, 182, 63], "900 K": [-2, 15, 132, 93]}, "seebeck_coefficient_with_scattering_by_density_of_states_microvolt_per_K": {"300 K": [348, 243, 85, 11], "600 K": [171, 188, 144, 25], "900 K": [119, 126, 143, 41]}, "conductivity_over_relaxation_time_1e18_per_ohm_m_s": {"300 K": [0.099, 0.52, 5.0, 43], "600 K": [1.6, 1.7, 5.1, 42], "900 K": [5.2, 5.2, 6.9, 41]}, "undoped_seebeck_coefficient_microvolt_per_K": {"300 K": 55, "600 K": 9, "900 K": -4}, "undoped_seebeck_coefficient_with_scattering_by_density_of_states_microvolt_per_K": {"300 K": 308, "600 K": 168, "900 K": 119}, "undoped_conductivity_over_relaxation_time_1e18_per_ohm_m_s": {"300 K": 0.08, "600 K": 1.6, "900 K": 5.2}, "undoped_carriers_of_each_sign_per_cm3": {"300 K": 9.4e+17, "600 K": 1.8e+19, "900 K": 6.3e+19}, "fermi_level_below_the_valence_band_top_eV": {"300 K": [-0.07, -0.02, 0.07, 0.33], "600 K": [-0.06, -0.05, 0.04, 0.33], "900 K": [-0.05, -0.04, 0.02, 0.31]}, "conductivity_mass_in_electron_masses": {"300 K": [0.55, 0.55, 0.56, 0.65], "600 K": [0.57, 0.57, 0.58, 0.67], "900 K": [0.6, 0.6, 0.6, 0.69]}, "seebeck_mass_in_electron_masses": {"300 K": [0.97, 0.98, 0.99, 1.0], "600 K": [1.0, 1.0, 1.0, 1.1], "900 K": [1.0, 1.0, 1.0, 1.1]}, "highest_power_factor_over_relaxation_time_1e10_W_per_m_K2_s": {"300 K": 7.5, "600 K": 21, "900 K": 36}, "doping_at_that_power_factor_per_cm3": {"300 K": 9e+19, "600 K": 3e+20, "900 K": 7e+20}, "seebeck_coefficient_at_that_power_factor_microvolt_per_K": {"300 K": 131, "600 K": 124, "900 K": 113}, "gap_of_these_bands_eV": 0.21}, "ground_state": {"method": "r²SCAN", "program": "dft", "energy_above_hull_meV_per_atom": 0, "magnetic_order": "none"}, "notes_on_the_results": {"notes": ["The undoped crystal's own electrons and holes change the coefficient by 10 μV/K or more up to 10¹⁸ per cm³ at 300 K, up to 10²⁰ at 600 K and up to 10²⁰ at 900 K, and the second set's often at heavier doping and lower temperature too. Those values, of which some even have their sign reversed, hang on the gap, and on giving electrons and holes the same relaxation time. HSE06 gives these bands a gap of 0.18 eV.", "The bands have a gap of 0.21 eV, against a gap of 0.26 eV without spin–orbit coupling.", "Within 0.3 eV of their top, the valence bands have maxima at Γ (one valley, shared by 2 bands).", "The undoped values hang on the gap, and the coefficient above all on the assumption that electrons and holes have the same relaxation time. At 900 K the two sets disagree even in its sign, so the bands alone don't settle it."]}, "run_times": {"this_property": ["r²SCAN+SOC single point with band energies, 4 runs (3 atoms, 7×7×7 k-mesh): from 8 s (bands at 5 k-points) to 20 s (bands at 85 k-points) on 4 vCPUs (AMD EPYC), summing to 60 s.", "BoltzTraP2, band interpolation and Boltzmann transport (3 atoms, 12 bands, 176 irreducible k-points): 20 s on 4 vCPUs (Intel Xeon).", "BoltzTraP2, band interpolation and search for valleys (3 atoms, 12 bands, 176 irreducible k-points): 27 s on 4 vCPUs (Intel Xeon).", "Together these used 7.1 vCPU-minutes."]}}